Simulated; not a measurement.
{"formula": "Ba4Sr3Ag", "space_group": "P4/mmm", "property": "plasma frequency and Fermi velocity", "method": {"name": "r²SCAN", "program": "The DFT code and BoltzTraP2 26.3.1", "known_error": "In our tests on 28 metals, its plasma frequencies missed the measured ones by 13% in the median and were mostly too high, most of all in the magnets Fe and FeSn, at 1.7 and 2.6 times the measured."}, "notes": ["BoltzTraP2 interpolated the bands from 364 irreducible k-points. The sums over the Fermi surface are at 300 K, without spin–orbit coupling. The plasma frequency is Drude's, unscreened. All electrons are taken to have one mean free path λ, which isn't calculated. Correlations that make electrons heavier are left out.", "These are the figures of the magnetic order that is given, and can change much with that order."], "values": {"plasma_frequency_eV": 1.49, "rms_fermi_velocity_1e5_m_per_s": 3.0, "resistivity_times_mean_free_path_1e-16_ohm_m2": 73.4, "lowest_plasma_frequency_eV": 0.38, "highest_plasma_frequency_eV": 1.8, "resistivity_times_mean_free_path_along_best_axis_1e-16_ohm_m2": 50.2, "resistivity_times_mean_free_path_along_worst_axis_1e-16_ohm_m2": null}, "structure": {"cell": {"a": 4.179, "c": 24.889}, "sites": [["Ba", "2g", 0, 0, 0.1408], ["Ba", "2g", 0, 0, 0.4221], ["Sr", "1c", 0.5, 0.5, 0], ["Sr", "2h", 0.5, 0.5, 0.2811], ["Ag", "1d", 0.5, 0.5, 0.5]], "relaxed_in": "r²SCAN", "starting_structure": "a calculated one from the Alexandria database"}, "ground_state": {"method": "r²SCAN", "program": "dft", "energy_above_hull_meV_per_atom": null, "magnetic_order": "antiferromagnetic"}, "notes_on_the_results": {"notes": ["The plasma frequency is 1.80 eV in the ab plane and 0.38 along c, with a root mean square of 1.49. On their own k-mesh, these sums have 0.51 states per eV and atom at the Fermi level.", "The resistivity times λ is 50.2 × 10⁻¹⁶ Ω m² in the ab plane and 1000 along c, with a harmonic mean of 73.4. A product of over 999 isn't given as a value, since it is only rough, and the k-mesh's noise can make it far too low.", "The remaining notes are on the crystal's structure and ground state.", "Each spin is spread over several atoms or lies between them. The spin density's absolute value adds up to 3.56 μB per formula unit, and the moments within atomic spheres, without their signs, to 0.07. The state that counts as parallel spins has a net moment of 0.67 μB per formula unit, though part of that state's own spin density is opposed, so that its absolute value adds up to 3.62. DFT often gives a metal weak moments that the real one lacks, so this one's may not be real."]}, "run_times": {"this_property": ["r²SCAN single point with band energies, 6 runs (8 atoms, 196 k-points, spin-polarised): from 4.6 min (bands at 30 k-points) to 21 min (bands at 155 k-points) on 4 vCPUs (Intel Xeon), summing to 61 min.", "r²SCAN single point with band energies (8 atoms, 196 k-points, bands at 364 k-points, spin-polarised): 2.8 min on 16 vCPUs (Intel Xeon).", "BoltzTraP2, band interpolation and Boltzmann transport, 4 runs (8 atoms, 18 bands): from 4 s (30 irreducible k-points) to 7 s (364 irreducible k-points) on 4 vCPUs, summing to 22 s.", "Together these used 4.8 vCPU-hours."]}}